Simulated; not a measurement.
{"formula": "BaCa", "space_group": "P4/nmm", "property": "orbital make-up of the electronic states", "method": {"name": "r²SCAN, with Löwdin's projections of the states", "program": "our DFT code", "known_error": "In our tests on 61 crystals, our DFT code and VASP agreed within 0.05 eV on a centre and 1 point on a share nine times in ten, but another choice of orbitals often changes a share by 10 to 60% of itself, and typically moves a centre by 0.1 eV, or by 0.3 for an early metal's d and 0.7 for a metal's p."}, "notes": ["Our DFT code projects the states on free atoms' orbitals, made orthogonal by Löwdin's method, and our own script averages over energy, so counts and shares are approximate.", "A shell's centre is the mean energy of the middle 80% of its filled states, over all its element's atoms, and its marks are the means around their 10% and 90% points. Its count includes its share of the bonds, so a formally empty shell has one too.", "Energies are from the Fermi level, and states are counted down to −17 eV. A shell may have gaps between its marks, so its centre is a mean and needn't be a level. Weight in a distant band can pull a mark far out, and the centre too.", "Densities of states are of both spins, and are converged to about 5%, except beside narrow peaks and in dips. Those at the Fermi level are averaged over about 0.1 eV, so beside a steep edge they take in its tail.", "The rest of the states lies in shells that aren't named, such as most elements' outer s, or in no orbital, as between the atoms. Most metals' empty p shells aren't projected on, so their neighbours' counts and shares take in part of that weight.", "The empty d shells of Ba and Ca are projected on for the shares, and not for the counts.", "The d shells of Ba and Ca are wide enough to take in part of the neighbours' states, so their weight at the Fermi level can be too high.", "These states are calculated without spin–orbit coupling, which would split Ba 5p."], "caution": "The crystal's structure or ground state is in some doubt; see the notes after the results.", "structure": {"origin_choice": 2, "cell": {"a": 4.607, "c": 10.352}, "sites": [["Ba", "2c", 0.25, 0.25, 0.1532], ["Ca", "2c", 0.25, 0.25, 0.5959]], "relaxed_in": "r²SCAN", "starting_structure": "a calculated one from the Alexandria database"}, "values": {"filled_shells": {"Ba 5p": {"electrons_per_atom": 6.0, "centre_eV": -14.6, "lower_mark_eV": -14.7, "upper_mark_eV": -14.5}}, "states_at_the_fermi_level_per_eV_per_atom": 0.73, "mean_states_per_eV_per_atom_in_ranges_from_the_fermi_level": {"−1.5 to 0 eV": 0.97, "−0.3 to 0 eV": 1.14, "0 to 0.3 eV": 0.92, "0 to 1.5 eV": 1.71}, "shares_at_the_fermi_level_percent": {"Ba 5d": 53, "Ca 3d": 28, "the rest": 19}, "states_at_the_fermi_level_per_eV_per_atom_of_its_element": {"Ba 5d": 0.77, "Ca 3d": 0.41}}, "ground_state": {"method": "r²SCAN", "program": "our DFT code", "energy_above_hull_meV_per_atom": 21, "magnetic_order": "none", "kind_of_order_is_decided_in_this_method": false}, "notes_on_the_results": {"notes": ["Within 1.5 eV of the Fermi level the density of states, per eV and atom and averaged over about 0.1 eV, is highest (2.53) at +1.35 eV. Within 1.5 eV of the Fermi level it is lowest (0.55) at the lower end of that range.", "The remaining notes are on the crystal's structure and ground state.", "No moments are counted, by the atomic spheres and the net moment, but the run that gives the ground state's energy is spin-polarised, which the real crystal may not be. Its spin density's absolute value adds up to 0.47 μB per atom. Other results here may be for a state without spin. A rougher run with a net moment of 1 μB held in the primitive cell lay 7.1 meV per atom lower, so a state with moments probably lies lower."]}, "run_times": {"this_property": ["Our DFT code, r²SCAN single point with density of states, 8 runs (4 atoms, 1,372-point k-mesh for the density of states, spin-polarised): from 33 s (256 k-points) to 2.8 min (864 k-points) on 16 vCPUs (AMD EPYC), summing to 9.6 min.", "Of these, the runs added for the analysis of the shells (methods run: r²SCAN) used 79 vCPU-minutes.", "Of these, the runs added for the analysis of the Fermi level (methods run: r²SCAN) used 75 vCPU-minutes.", "A calculation may also rest on runs that weren't added for it."]}}